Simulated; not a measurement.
{"title": "Pt dissolved in WC", "series": ["Guests in WC, between the sites", "Guests in WC, on the C site", "Guests in WC, on the W site", "Pt in conducting carbides, between the sites", "Pt in conducting carbides, on a metal's site", "Pt in conducting carbides, on a non-metal's site"], "method": "Plane-wave PAW DFT in our DFT code, in a neutral periodic cell of the ideal crystal, of fixed size, at 0 K, with no zero-point energy or spin–orbit coupling. The learned potential PET-OMat-S 1.0 proposed starting structures, and gives none of the values. r²SCAN relaxed them with quicker settings: a 2×2×2 k-mesh, a smearing of 0.2 eV, coarser grids, larger cores for a host's late metals, and plane waves that fade out around 390 eV. r²SCAN's energies are single points at those structures, on a 6×6×6 mesh (interpolated from a coarser one) with that cutoff at 570 eV and a search for lower electronic and magnetic states, and are extrapolated from a smearing of 0.1 eV to none. PBEsol, RPBE and optB86b-vdW gave single points on the coarse mesh, with spin only where r²SCAN has moments and with those structures stretched to each one's own lattice, and take r²SCAN's correction for the mesh.", "definitions": "A solution energy is that of putting one guest atom in the crystal, and is positive where that costs energy. The guest comes from face-centred cubic Pt. A removed host atom goes to a reservoir at either of two limits. Each is where the host meets that pure element (body-centred cubic W; diamond) or, if that comes first, where the other element's vacancies cost nothing. Each method has its own limits, which are named as in r²SCAN. These are outer bounds, which ignore antisites, the host's other compounds and any that the guest would form. A relaxation volume is by how much the defect would swell the crystal at a fixed shape (which the bulk modulus also assumes), from the cell's pressure. The strain energy is roughly what that swelling would take off the solution energy, and hasn't been taken off. A route's highest saddle includes the making of any vacancy, and so is its activation energy in equilibrium, along its easiest direction. Routes and sites that aren't listed aren't compared, and may be lower.", "known_errors": "These solution energies haven't been checked against measurements. Interstitials' barriers in compounds haven't been checked against measurements. In compounds, activation energies were on average 51% off the measured ones, and 9 of 10 were too high. That misses our mark for the values. In tests, a final mesh 1.6 times as dense moved 9 solution energies by 0.03 eV on average (0.9% of their size, and 0.06 eV at most). Cells of twice the size moved 15 solution energies by 0.05 eV on average (1.4% of their size, and 0.19 eV at most). VASP in our DFT code's place moved 9 solution energies by 0.01 eV on average (0.3% of their size, and 0.03 eV at most).", "doubts": ["Some of these results are doubtful; see the notes after them."], "host": {"name": "WC", "structure": "WC type", "space_group": "P-6m2 (187)", "r²SCAN lattice constants, Å": [2.913, 2.913, 2.836], "r²SCAN bulk modulus, GPa": 404, "supercell": "128 sites, at least 11.34 Å from their images", "formation energy, eV per atom": {"r²SCAN": -0.23, "PBEsol": -0.25, "RPBE": -0.2, "optB86b-vdW": -0.25}, "r²SCAN mean Bader charges, e": {"W": 1.49, "C": -1.49}, "r²SCAN chemical potentials, in eV from the pure elements'": {"W-rich": {"W": 0.0, "C": -0.46}, "C-rich": {"W": -0.46, "C": 0.0}}}, "sites": {"on the W site": {"solution energy, eV": {"against pure W": {"r²SCAN": 3.35, "PBEsol": 3.26, "RPBE": 3.22, "optB86b-vdW": 3.32}, "W-rich": {"r²SCAN": 3.35, "PBEsol": 3.26, "RPBE": 3.22, "optB86b-vdW": 3.32}, "C-rich": {"r²SCAN": 2.89, "PBEsol": 2.77, "RPBE": 2.82, "optB86b-vdW": 2.83}}, "agreement": "r²SCAN, PBEsol, RPBE and optB86b-vdW put its value against pure W from 3.22 to 3.35 eV, a spread of 4% of r²SCAN's value.", "in r²SCAN": {"guest's nearest atoms' distances, Å": {"C": [2.28, 2.28, 2.28, 2.28, 2.28, 2.28], "W": [2.83, 2.84, 2.91, 2.91, 2.92, 2.92, 2.92, 2.92]}, "guest's Bader charge, e": 0.04, "guest's Bader volume, Å³": 14.8, "guest's moment, μB": 0.0, "relaxation volume, Å³": 0.8, "those distances in the perfect crystal, Å": {"C": [2.2, 2.2, 2.2, 2.2, 2.2, 2.2], "W": [2.84, 2.84]}, "guest's distance from the site, Å": 0.0, "largest move of a host atom, Å": 0.08, "strain energy of the fixed cell, eV": 0.0, "atoms around the guest (x y z from it, Å)": "C 1.52 -0.88 -1.45; C 1.52 -0.88 1.45; C 0.00 1.76 -1.44; C 0.00 1.76 1.45; C -1.53 -0.88 -1.44; C -1.53 -0.88 1.45; W 0.00 0.00 -2.83; W 0.00 0.00 2.84; W 1.44 2.53 0.00; W 2.91 -0.02 0.00; W 1.47 -2.52 0.00; W -1.47 -2.52 0.00; W -1.45 2.53 0.00; W -2.92 -0.02 0.00"}}, "on the C site": {"solution energy, eV": {"against pure C": {"r²SCAN": 8.21, "PBEsol": 8.24, "RPBE": 7.93, "optB86b-vdW": 8.08}, "W-rich": {"r²SCAN": 7.75, "PBEsol": 7.75, "RPBE": 7.52, "optB86b-vdW": 7.59}, "C-rich": {"r²SCAN": 8.21, "PBEsol": 8.24, "RPBE": 7.93, "optB86b-vdW": 8.08}}, "agreement": "r²SCAN, PBEsol, RPBE and optB86b-vdW put its value against pure C from 7.93 to 8.24 eV, a spread of 4% of r²SCAN's value.", "in r²SCAN": {"guest's nearest atoms' distances, Å": {"W": [2.4, 2.4, 2.4, 2.4, 2.4, 2.4], "C": [2.83, 2.84, 2.95, 2.95, 2.95, 2.95, 2.95, 2.95]}, "guest's Bader charge, e": -0.87, "guest's Bader volume, Å³": 15.0, "guest's moment, μB": 0.0, "relaxation volume, Å³": 16.0, "those distances in the perfect crystal, Å": {"W": [2.2, 2.2, 2.2, 2.2, 2.2, 2.2], "C": [2.84, 2.84]}, "guest's distance from the site, Å": 0.0, "largest move of a host atom, Å": 0.2, "strain energy of the fixed cell, eV": 0.24, "atoms around the guest (x y z from it, Å)": "W -1.60 0.93 1.52; W 0.00 -1.86 1.52; W 1.61 0.93 1.52; W -1.60 0.92 -1.53; W 0.00 -1.85 -1.53; W 1.60 0.93 -1.53; C 0.00 0.00 2.83; C 0.00 0.00 -2.84; C 1.45 -2.57 0.00; C -2.95 0.03 0.00; C 2.95 0.03 0.00; C -1.51 2.54 0.00; C -1.45 -2.57 0.00; C 1.50 2.54 0.00"}}, "added, as an interstitial": {"solution energy, eV": {"r²SCAN": 11.98, "PBEsol": 11.66, "RPBE": 11.48, "optB86b-vdW": 11.67}, "agreement": "r²SCAN, PBEsol, RPBE and optB86b-vdW put it from 11.48 to 11.98 eV, a spread of 4% of r²SCAN's value.", "in r²SCAN": {"form": "The guest is on a site of C, 0.12 Å from its centre. An atom of C (2.0 Å from the guest) lies off the sites, 1.57 Å from an atom of C.", "guest's nearest atoms' distances, Å": {"C": [1.99], "W": [2.37, 2.37, 2.44, 2.44, 2.45, 2.45]}, "guest's Bader charge, e": -0.78, "guest's Bader volume, Å³": 14.2, "guest's moment, μB": 0.0, "relaxation volume, Å³": 21.1, "atoms around the guest (x y z from it, Å)": "C 1.72 -1.00 0.00; W -1.56 0.88 1.54; W -1.56 0.88 -1.54; W 1.67 0.85 -1.56; W 1.67 0.85 1.56; W 0.07 -1.89 -1.56; W 0.07 -1.89 1.56; C -1.43 2.48 0.00; C 0.08 -0.07 -2.87; C 0.08 -0.07 2.87; C -2.89 -0.04 0.00; C 1.58 2.45 0.00; C -1.36 -2.62 0.00; C 3.02 -0.13 0.00; C 1.60 -2.57 0.00", "strain energy of the fixed cell, eV": 0.42}}}, "compared": {"W-rich": {"lowest of these sites": {"r²SCAN": "W site", "PBEsol": "W site", "RPBE": "W site", "optB86b-vdW": "W site"}, "each route's highest saddle over the guest on its lowest site, eV": {"as an interstitial": {"r²SCAN": 10.46, "PBEsol": 10.15, "RPBE": 9.96, "optB86b-vdW": 10.09}, "by W vacancies": {"r²SCAN": 9.65, "PBEsol": 10.03, "RPBE": 9.12, "optB86b-vdW": 9.7}, "by C vacancies": {"r²SCAN": 9.65, "PBEsol": 9.45, "RPBE": 9.02, "optB86b-vdW": 9.24}}, "lowest of these routes": {"r²SCAN": "by C vacancies", "PBEsol": "by C vacancies", "RPBE": "by C vacancies", "optB86b-vdW": "by C vacancies"}}, "C-rich": {"lowest of these sites": {"r²SCAN": "W site", "PBEsol": "W site", "RPBE": "W site", "optB86b-vdW": "W site"}, "each route's highest saddle over the guest on its lowest site, eV": {"as an interstitial": {"r²SCAN": 10.92, "PBEsol": 10.64, "RPBE": 10.36, "optB86b-vdW": 10.58}, "by W vacancies": {"r²SCAN": 9.19, "PBEsol": 9.53, "RPBE": 8.72, "optB86b-vdW": 9.21}, "by C vacancies": {"r²SCAN": 11.03, "PBEsol": 10.92, "RPBE": 10.24, "optB86b-vdW": 10.71}}, "lowest of these routes": {"r²SCAN": "by W vacancies", "PBEsol": "by W vacancies", "RPBE": "by W vacancies", "optB86b-vdW": "by W vacancies"}}}, "notes_on_the_results": {"doubts": ["The route by C vacancies has doubts, which its own record lists."]}, "run_times": ["r²SCAN relaxation of the perfect supercell, in our DFT code (128 atoms): 47 s on 16 vCPUs (AMD EPYC).", "r²SCAN single points at the full cutoff, on the fine mesh with a search for lower electronic states, and on the coarse mesh, in our DFT code, 8 runs (128 to 129 atoms): 753 to 2,005 s each on 16 vCPUs (AMD EPYC, AMD EPYC 9755, Intel Xeon, Intel Xeon 6975P-C).", "single points in PBEsol, RPBE, optB86b-vdW, in our DFT code, 4 runs (128 to 129 atoms): 176 to 1,029 s each on 8 vCPUs (AMD EPYC, AMD EPYC 9755, Intel Xeon).", "relaxations of a reference crystal or molecule in each functional, in our DFT code, 8 runs (1 to 8 atoms): 9 to 70 s each on 8 vCPUs (AMD EPYC, Intel Xeon).", "a search for single sites' forms with the learned potential PET-OMat-S 1.0, which only proposes structures, 2 runs (128 atoms): 58 to 62 s each on 4 vCPUs (AMD EPYC).", "r²SCAN relaxations of one site, in our DFT code, 2 runs (128 atoms): 79 to 82 s each on 8 vCPUs (AMD EPYC, Intel Xeon).", "a search for forms and paths with the learned potential PET-OMat-S 1.0, which only proposes structures (129 atoms): 3,664 s on 8 vCPUs (AMD EPYC).", "a stretch of the search for the lowest path, which is many r²SCAN relaxations and elastic bands, in our DFT code, 10 runs (129 atoms): 2,029 to 3,384 s each on 16 vCPUs (AMD EPYC, Intel Xeon)."]}